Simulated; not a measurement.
{"formula": "Cs2MgZn2S4", "space_group": "C2/m", "property": "refractive index and optical absorption", "method": {"name": "r²SCAN+rVV10 by independent particles, moved to HSE06's gap, without excitons, local fields, phonons or spin–orbit coupling", "program": "dft", "known_error": "In our tests on 54 crystals with direct gaps over 1.2 eV, it missed the refractive index measured below the gap by 3% on average, while Abbe numbers were about a quarter too high, and absorption near the edge was often only half the measured."}, "notes": ["The onsets share the error of HSE06's gap. In our tests on 150 semiconductors to which it gave 1 to 4 eV, HSE06 missed the measured gap by 0.3 eV on average, and was up to about 1 eV too narrow in ionic ones.", "The remaining notes are on the crystal's structure and ground state.", "The gap in r²SCAN+rVV10 is typically 20 to 30% too narrow, by our tests."], "structure": {"cell": {"a": 15.128, "b": 3.876, "c": 7.875, "beta": 106.9}, "sites": [["Cs", "4i", 0.1293, 0, 0.5391], ["Mg", "2a", 0, 0, 0], ["Zn", "4i", 0.3301, 0, 0.0221], ["S", "4i", 0.2031, 0, 0.1571], ["S", "4i", 0.4775, 0, 0.2051]], "relaxed_in": "r²SCAN+rVV10", "starting_structure": "a calculated one from the Alexandria database"}, "values": {"refractive_index_at_long_wavelengths": 2.14, "electronic_permittivity": 4.56, "refractive_index_at_589_nm": 2.21, "refractive_index_at_589_nm_by_polarisation": {"at 3° from c": 2.18, "along b": 2.2, "nearly perpendicular to the bc plane": 2.24}, "birefringence_at_long_wavelengths": 0.055, "birefringence_at_589_nm": 0.062, "abbe_number": 21, "onset_of_direct_absorption_at_1_per_μm_eV": 4.05, "onset_above_band_gap_eV": 0.09, "onset_of_direct_absorption_at_10_per_μm_eV": 4.67, "direct_absorption_at_589_nm_per_μm": 0, "efficiency_of_an_ideal_solar_cell_0.5_μm_thick_by_direct_absorption_percent": 0.0}, "ground_state": {"method": "r²SCAN+rVV10", "program": "dft", "energy_above_hull_meV_per_atom": 30, "magnetic_order": "none"}, "notes_on_the_results": {"notes": ["Every transition is moved up by 0.54 eV, which makes the least direct gap 3.96 eV, as in HSE06. That is also its band gap.", "The transition across r²SCAN+rVV10's least direct gap, at Γ, is allowed: its Kane energy 2|p|²/m is 2.64 eV, as a mean over polarisations. Another strong transition lies only 0.08 eV higher, and isn't counted.", "Some polarisation reaches 1 per μm at 3.98 eV, and at 4.20 eV all of them do, a spread of 0.22 eV. The first polarisation lies at 25° from c and the last at 41° from a, 90° apart.", "Up to 11 eV, the mean ε₂, smoothed by 0.1 eV, has a peak of 7.3 at 6.8 eV."]}, "run_times": {"this_property": ["HSE06 single point with band energies (9 atoms, 30 k-points, bands at 6 k-points): 13 s on 16 vCPUs (Intel Xeon).", "r²SCAN+rVV10 single point with independent-particle optics (9 atoms, 80 k-points, 79 bands, k·p interpolation between the k-points): 58 s on 4 vCPUs (Intel Xeon).", "r²SCAN+rVV10 single point with independent-particle optics (9 atoms, 80 k-points, 1 k-point for the optics, 19 empty bands): 35 s on 4 vCPUs (Intel Xeon).", "Together these used 9.7 vCPU-minutes."]}}